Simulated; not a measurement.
{"formula": "Ni4Al", "space_group": "Imma", "property": "plasma frequency and Fermi velocity", "method": {"name": "r²SCAN", "program": "The DFT code and BoltzTraP2 26.3.1", "known_error": "In our tests on 28 metals, its plasma frequencies missed the measured ones by 13% in the median and were mostly too high, most of all in the magnets Fe and FeSn, at 1.7 and 2.6 times the measured."}, "notes": ["BoltzTraP2 interpolated the bands from 2155 irreducible k-points. The sums over the Fermi surface are at 300 K, without spin–orbit coupling. The plasma frequency is Drude's, unscreened. All electrons are taken to have one mean free path λ, which isn't calculated. Correlations that make electrons heavier are left out.", "These are the figures of the magnetic order that is given, and can change much with that order.", "The remaining notes are on the crystal's structure and ground state.", "Another structure of this formula, one from Alexandria in space group I4/m, lies 34 meV per atom below the crystal."], "caution": "The crystal's structure or ground state is in some doubt; see the notes after the results.", "structure": {"cell": {"a": 3.79, "b": 4.883, "c": 11.9}, "sites": [["Ni", "4a", 0, 0, 0], ["Ni", "4e", 0, 0.25, 0.3948], ["Ni", "8h", 0, 0.0056, 0.1972], ["Al", "4e", 0, 0.25, 0.605]], "relaxed_in": "r²SCAN", "starting_structure": "a calculated one from the Alexandria database"}, "values": {"plasma_frequency_eV": 3.8, "rms_fermi_velocity_1e5_m_per_s": 3.21, "resistivity_times_mean_free_path_1e-16_ohm_m2": 12.7, "lowest_plasma_frequency_eV": 3.46, "highest_plasma_frequency_eV": 4.24, "resistivity_times_mean_free_path_along_best_axis_1e-16_ohm_m2": 10.7, "resistivity_times_mean_free_path_along_worst_axis_1e-16_ohm_m2": 17.1, "spin_polarisation_of_current_percent": 23}, "ground_state": {"method": "r²SCAN", "program": "dft", "energy_above_hull_meV_per_atom": 83, "magnetic_order": "ferromagnetic"}, "notes_on_the_results": {"notes": ["The plasma frequency is 4.24 eV along b, 3.66 along a and 3.46 along c, with a root mean square of 3.80.", "The resistivity times λ is 10.7 × 10⁻¹⁶ Ω m² along b, 11.9 along a and 17.1 along c, with a harmonic mean of 12.7.", "The mean plasma frequency is 2.98 eV for the majority spin and 2.37 eV for the minority spin, which add in squares. In these sums the two spins have 0.20 and 0.39 states per eV and atom, with root-mean-square velocities of 4.32 and 2.46 × 10⁵ m/s. With one relaxation time, the current's spin polarisation is 23%, in favour of the majority spin.", "The remaining notes are on the crystal's structure and ground state.", "DFT often gives a metal weak moments that the real one lacks, so this one's may not be real."]}, "run_times": {"this_property": ["r²SCAN single point with band energies, 12 runs (10 atoms, 960 k-points, spin-polarised): from 30 s to 61 s (both of those: bands at 431 k-points) on 16 vCPUs (Intel Xeon), summing to 8.7 min.", "BoltzTraP2, band interpolation and Boltzmann transport, 4 runs (10 atoms, 16 bands): from 5 s (132 irreducible k-points) to 18 s (2,155 irreducible k-points) on 4 vCPUs (AMD EPYC), summing to 35 s.", "Together these used 2.4 vCPU-hours."]}}